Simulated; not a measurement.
{"formula": "GeSi2As4", "space_group": "I-42m", "property": "band gap under pressure", "method": {"name": "r²SCAN, from cells of slightly less and more volume with the shape and atoms relaxed, at 0 K", "program": "dft", "known_error": "In our tests of r²SCAN on nine mostly stiff crystals without moments, the gap's dE/d ln V was on average 1.0 eV from the measured one and its dE/dP 7 meV per GPa, though a soft crystal's error per GPa can be many times that."}, "caution": "The crystal's structure or ground state is in some doubt; see the notes after the results.", "values": {"gap_slope_with_pressure_meV_per_GPa": -55.6, "gap_slope_with_log_volume_eV": 3.22, "least_direct_gap_slope_with_log_volume_eV": 2.36, "hydrostatic_bulk_modulus_GPa": 57.8}, "structure": {"cell": {"a": 5.351, "c": 10.92}, "sites": [["Ge", "2a", 0, 0, 0], ["Si", "4d", 0, 0.5, 0.25], ["As", "8i", 0.2219, 0.2219, 0.3837]], "relaxed_in": "r²SCAN", "starting_structure": "a calculated one from the Alexandria database"}, "ground_state": {"method": "r²SCAN", "program": "dft", "energy_above_hull_meV_per_atom": 70, "band_gap_eV": 0.26, "magnetic_order": "none"}, "notes_on_the_results": {"notes": ["With 1% less and more volume (steps of 0.01 in ln V), and the shape and atoms relaxed, the pressure changes by +0.59 and −0.57 GPa, which is a bulk modulus of 57.8 GPa. Each 1% of volume changes a by 0.32% and c by 0.36%.", "The r²SCAN gap changes by −33 meV when squeezed and by +32 meV when stretched, so dE/d ln V is 3.22 eV and dE/dP is −55.6 meV per GPa.", "The least direct gap changes by −25 meV when squeezed and by +22 meV when stretched, so its dE/d ln V is 2.36 eV and its dE/dP is −40.8 meV per GPa.", "The remaining notes are on the crystal's structure and ground state.", "In r²SCAN, a gap as narrow as this crystal's is often half the real one, or less."]}, "run_times": {"this_property": ["r²SCAN relaxation in a fixed cell, 5 runs (7 atoms, 245 k-points): from 12 s (1 step) to 21 s (4 steps) on 4 vCPUs, summing to 75 s.", "r²SCAN single point with band energies, 3 runs (7 atoms, 147 k-points, bands at 92 k-points): 17 to 20 s each on 4 vCPUs (AMD EPYC), summing to 56 s.", "Together these used 8.7 vCPU-minutes."]}}